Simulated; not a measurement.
{"formula": "Cu2MnAl", "space_group": "Fm-3m", "property": "optical response and colour of a metal", "method": {"name": "r²SCAN", "program": "dft", "known_error": "In our tests on 21 metals, its reflectance near 633 nm missed the measured one by 4 percentage points in the median, but by 19 to 28 in copper, TiN and AuAl₂, and in an earlier test by 38 in VN."}, "notes": ["The spectrum is that of independent particles, without local fields or spin–orbit coupling. The free electrons' damping isn't calculated, but taken as 0.1 eV. The transitions between bands are smeared by 0.1 eV, and their lifetimes, which would smooth peaks and dips, are left out.", "A reflectance is a flat surface's at normal incidence, and the colour is that of its mirror reflection in daylight. They and ε are means over polarisations. The film is free-standing and has that mean ε, and the sunlight is AM1.5G. The sphere is far smaller than the wavelength, and a value for a range is a mean over photon energy. The dip is the lowest clear local minimum from 390 to 750 nm, and its place is only rough.", "r²SCAN puts the filled d bands of Cu too high, so any transitions from them begin too low, in a true metal by some tenths of an eV. These are the figures of the magnetic order that is given, and can change much with that order. The plasma energy and colour can be far off if the moments are false.", "The lowest plasmon is taken as the first energy at which ε₁ rises through zero with an ε₂ under 2, or under 5 if that zero is sharp. The strongest peak of energy loss can lie far higher. Over 8 eV ε₁ often grazes zero, so the plasmon can be many eV wide, and another zero could have counted. Its energy hasn't been tested against measurement.", "The remaining notes are on the crystal's structure and ground state.", "r²SCAN can give a metal moments that are too large, or that the real one lacks, and can choose the wrong order."], "values": {"unscreened_plasma_energy_of_free_electrons_eV": 7.26, "lowest_plasmon_eV": 15.31, "interband_onset_eV": null, "reflectance_percent": {"450 nm": 29, "550 nm": 47, "633 nm": 70, "650 nm": 72}, "permittivity_at_633_nm": {"ε1": -8.7, "ε2": 6.6}, "dip_in_reflectance": {"wavelength_nm": 480, "reflectance_percent": 25}, "interband_ε2": {"0.5 eV": 10, "0.75 eV": 9.3, "1 eV": 8.0, "1.25 eV": 18, "1.5 eV": 16, "2 eV": 5.5, "3 eV": 9.9, "5 eV": 9.3}, "plasmonic_quality_−ε1/ε2_at_633_nm": 1.3, "colour_CIELAB": {"L*": 75, "a*": 17, "b*": 25, "C*": 30}, "sunlight_absorbed_by_an_opaque_piece_percent": 35, "daylight_through_a_10_nm_film_percent": 57, "absorption_of_a_small_sphere_in_water_um2_per_um3": {"400 to 700 nm": 25, "700 to 1350 nm": 4.6}, "mean_interband_ε2_from_800_to_2500_nm": 12}, "structure": {"cell": {"a": 5.907}, "sites": [["Cu", "8c", 0.25, 0.25, 0.25], ["Mn", "4a", 0, 0, 0], ["Al", "4b", 0.5, 0.5, 0.5]], "relaxed_in": "r²SCAN", "starting_structure": "a measured one from the Crystallography Open Database"}, "ground_state": {"method": "r²SCAN", "program": "dft", "energy_above_hull_meV_per_atom": 0, "magnetic_order": "ferromagnetic"}, "notes_on_the_results": {"notes": ["The mean ε₁ first rises through zero at 2.41 eV, but with an ε₂ of 4.8 that is too damped to count as a plasmon. With such a loss a zero counts only if its width is under a fifth of its energy, and this one's is 0.60 eV. The lowest zero that is sharp, or has little loss, is the plasmon at 15.31 eV.", "Up to 8 eV, the mean ε₂ of the transitions between bands has local peaks of 21 at 1.4 eV and 13 at 3.7 eV. It is already over 1 at 0.3 eV, the lowest energy that is looked at, so no onset is given. A clear window, in which it stays under 1 just above the plasmon, is looked for only where the plasmon lies under 5 eV.", "Between 0.5 and 5 eV, a small sphere of it in water absorbs with its most prominent peak at 2.24 eV, where its cross-section for each volume is 50 μm² per μm³ and ε is −3.0 + 4.8i. The sphere's plasmon needs ε₁ near −3.5 and a small ε₂."]}, "run_times": {"this_property": ["r²SCAN single point with independent-particle optics (4 atoms, 16×16×16 k-mesh, 23 empty bands, spin-polarised): 8.4 min on 4 vCPUs (Intel Xeon)."]}}